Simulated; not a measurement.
{"formula": "Ag2TeSeS2", "space_group": "Cc", "property": "phonon spectrum", "method": {"name": "harmonic phonons by finite displacements in r²SCAN+rVV10", "program": "The DFT code for the forces and phonopy 4.13 for the dynamical matrices, with our own scripts for the force constants, their interpolation and the sums", "known_error": "In our tests of r²SCAN on insulators without moments, the highest optical frequency at Γ, without any longitudinal shift, was typically 1.3% from the measured one (91 crystals) and the entropy at 298 K 1.2% (62), with nine in ten within about 6 and 4%, but one soft polar mode was 30% too low. Those tests had phonopy's usual interpolation, and not this one, which hasn't been tested against measurement. It's least sure for the softest sound waves, which it can make too stiff or too soft, and so for the displacements, above all in layers, chains or molecules."}, "notes": ["The force constants are from frozen waves at 6 distinct wavevectors, on a superlattice that is at least 13 Å across.", "The LO–TO splitting is from Born charges and ε∞ found by perturbation theory with r²SCAN.", "The optical frequencies at Γ are without the shift of the longitudinal modes.", "The sums over the modes are given whether or not the crystal survives to each temperature, and leave out anharmonicity and thermal expansion.", "An instability between the calculated wavevectors could be missed, as could a weak one to a uniform strain.", "The Debye temperature is that of a Debye spectrum with the same mean frequency, and can lie far from the usual one, which rests on the sound waves.", "Wavevectors q are in the reciprocal axes of the conventional cell. After ≡ comes the shortest equivalent one.", "The values leave out spin–orbit coupling.", "The remaining notes are on the crystal's structure and ground state.", "r²SCAN+rVV10 puts Cu's and Ag's filled d levels too high, so such a compound's gap is typically 0.6 to 1.1 eV too narrow, and can close."], "values": {"has_imaginary_modes": false, "highest_frequency_cm-1": 353, "optical_frequencies_at_gamma_cm-1": [33, 35, 37, 39, 47, 48, 54, 54, 63, 72, 77, 85, 91, 105, 112, 125, 126, 154, 155, 167, 171, 172, 191, 192, 207, 207, 223, 233, 241, 302, 311, 334, 349], "highest_longitudinal_frequency_at_gamma_cm-1": 353, "frequencies_at_zone_boundary_cm-1": {"q = (0, 0, 1/2)": [22, 22, 28, 28, 39, 39, 45, 45, 51, 51, 56, 56, 80, 80, 91, 91, 96, 96, 131, 131, 158, 158, 174, 174, 187, 187, 201, 201, 208, 208, 239, 239, 308, 308, 343, 343], "q = (1, 0, 0) ≡ (0, 1, 0)": [24, 27, 31, 32, 35, 38, 44, 46, 49, 52, 58, 60, 78, 78, 90, 93, 102, 106, 126, 130, 148, 161, 162, 166, 182, 185, 202, 204, 206, 218, 239, 242, 311, 324, 337, 350], "q = (1/2, 1/2, 0)": [25, 29, 32, 35, 36, 39, 42, 46, 52, 57, 59, 66, 80, 80, 87, 92, 99, 102, 130, 133, 153, 158, 164, 172, 178, 187, 194, 206, 210, 223, 237, 240, 307, 314, 342, 348], "q = (1/2, 1/2, 1/2)": [25, 30, 33, 35, 37, 39, 44, 47, 50, 54, 61, 64, 73, 80, 86, 96, 101, 108, 123, 130, 153, 158, 168, 175, 178, 187, 199, 207, 213, 217, 234, 242, 308, 319, 338, 348], "q = (1, 0, 1/2) ≡ (0, 1, 1/2)": [30, 30, 35, 35, 37, 37, 47, 47, 54, 54, 59, 59, 79, 79, 91, 91, 102, 102, 127, 127, 156, 156, 171, 171, 184, 184, 206, 206, 211, 211, 237, 237, 315, 315, 342, 342]}, "dispersion_cm-1": {"(ζ, 0, 0)": {"ζ = 0": [0, 0, 0, 33, 36, 37, 39, 47, 48, 54, 55, 63, 72, 79, 86, 91, 105, 112, 125, 126, 155, 158, 167, 172, 172, 192, 192, 207, 212, 223, 237, 241, 302, 314, 344, 349], "ζ = 1/2*": [26, 31, 32, 34, 36, 38, 43, 44, 51, 57, 61, 64, 79, 79, 90, 92, 100, 100, 130, 132, 153, 157, 163, 173, 178, 187, 195, 206, 209, 222, 237, 240, 310, 312, 342, 347], "ζ = 1": [24, 27, 31, 32, 35, 38, 44, 46, 49, 52, 58, 60, 78, 78, 90, 93, 102, 106, 126, 130, 148, 161, 162, 166, 182, 185, 202, 204, 206, 218, 239, 242, 311, 324, 337, 350]}, "(0, ζ, 0)": {"ζ = 0": [0, 0, 0, 33, 35, 37, 39, 47, 48, 54, 55, 66, 74, 77, 85, 92, 105, 113, 125, 126, 154, 160, 167, 171, 173, 191, 193, 207, 208, 225, 233, 241, 311, 324, 334, 353], "ζ = 1/2*": [16, 26, 31, 34, 36, 40, 43, 45, 49, 52, 56, 61, 70, 77, 86, 97, 104, 108, 127, 129, 151, 160, 166, 167, 177, 190, 195, 205, 208, 221, 237, 242, 310, 325, 335, 352], "ζ = 1": [24, 27, 31, 32, 35, 38, 44, 46, 49, 52, 58, 60, 78, 78, 90, 93, 102, 106, 126, 130, 148, 161, 162, 166, 182, 185, 202, 204, 206, 218, 239, 242, 311, 324, 337, 350]}, "(0, 0, ζ)": {"ζ = 0": [0, 0, 0, 33, 37, 37, 39, 47, 48, 54, 54, 63, 72, 77, 85, 91, 105, 112, 125, 126, 155, 155, 170, 172, 179, 192, 192, 207, 207, 223, 235, 241, 302, 315, 336, 349], "ζ = 1/4*": [13, 14, 26, 31, 38, 39, 41, 47, 47, 53, 55, 60, 76, 78, 85, 92, 102, 106, 128, 128, 156, 158, 173, 173, 180, 191, 194, 206, 207, 218, 236, 241, 304, 313, 338, 347], "ζ = 1/2": [22, 22, 28, 28, 39, 39, 45, 45, 51, 51, 56, 56, 80, 80, 91, 91, 96, 96, 131, 131, 158, 158, 174, 174, 187, 187, 201, 201, 208, 208, 239, 239, 308, 308, 343, 343]}}, "density_of_states": {"bin_width_cm-1": 20, "percent_of_modes": [1, 16, 15, 7, 8, 4, 6, 5, 8, 6, 8, 5, 2, 0, 0, 5, 2, 4]}, "mean_frequency_cm-1": 137, "mean_frequency_by_element_cm-1": {"Ag": 67, "Te": 123, "Se": 134, "S": 216}, "debye_temperature_of_the_mean_frequency_K": 263, "widest_gap_cm-1": 60, "branch_groups": [{"branches": 18, "range_cm-1": [0, 113], "kinetic_energy_percent": {"Ag": 58, "Te": 24}}, {"branches": 2, "range_cm-1": [122, 134], "kinetic_energy_percent": {"Se": 75, "S": 11}}, {"branches": 10, "range_cm-1": [147, 225], "kinetic_energy_percent": {"S": 52, "Se": 26, "Ag": 12}}, {"branches": 2, "range_cm-1": [233, 242], "kinetic_energy_percent": {"S": 85, "Ag": 10}}, {"branches": 2, "range_cm-1": [302, 325], "kinetic_energy_percent": {"S": 81, "Te": 18}}, {"branches": 2, "range_cm-1": [334, 353], "kinetic_energy_percent": {"S": 85, "Te": 14}}], "zero_point_energy_meV_per_atom": 25.5, "vibrational_free_energy_meV_per_atom": {"50 K": 24, "100 K": 16, "200 K": -12, "298 K": -51, "600 K": -214, "1000 K": -490}, "vibrational_entropy_J_per_K_mol_atoms": {"50 K": 9.3, "100 K": 19.4, "200 K": 33.5, "298 K": 42.7, "600 K": 59.7, "1000 K": 72.3}, "isochoric_heat_capacity_J_per_K_mol_atoms": {"50 K": 11.4, "100 K": 17.8, "200 K": 22.4, "298 K": 23.7, "600 K": 24.6, "1000 K": 24.8}, "isochoric_specific_heat_at_298_K_J_per_g_K": 0.292, "mean_on_site_force_constant_N_per_m": {"Ag": 44, "Te": 172, "Se": 99, "S": 102}, "rms_displacement_along_one_axis_at_298_K_Å": {"Ag": 0.193, "Te": 0.127, "Se": 0.137, "S": 0.142}, "rms_displacement_along_one_axis_at_0_K_Å": {"Ag": 0.057, "Te": 0.042, "Se": 0.048, "S": 0.059}, "rms_displacement_by_axis_at_298_K_Å": {"Ag": {"a": 0.19, "b": 0.187, "c": 0.21}, "Te": {"a": 0.131, "b": 0.121, "c": 0.137}, "Se": {"a": 0.124, "b": 0.134, "c": 0.152}, "S": {"a": 0.141, "b": 0.131, "c": 0.161}}}, "structure": {"cell": {"a": 6.914, "b": 11.698, "c": 7.615, "beta": 113.77}, "sites": [["Ag", "4a", 0, 0.0663, 0], ["Ag", "4a", 0.0066, 0.2803, 0.4953], ["Te", "4a", 0.0223, 0.4003, 0.9991], ["Se", "4a", 0.2694, 0.116, 0.6681], ["S", "4a", 0.2272, 0.2358, 0.1386], ["S", "4a", 0.2601, 0.4576, 0.698]], "relaxed_in": "r²SCAN+rVV10", "starting_structure": "a calculated one from the Open Quantum Materials Database"}, "ground_state": {"method": "r²SCAN+rVV10", "program": "dft", "energy_above_hull_meV_per_atom": 4, "magnetic_order": "none"}, "notes_on_the_results": {"notes": ["For the interpolation, each force constant, apart from the dipoles' part, which is summed by Ewald's method, is shared among its pair's periodic images, with weights that fall as the seventh power of their distance, and the shares are then adjusted to meet Born and Huang's conditions of rotational invariance and zero stress. That leaves the modes at the superlattice's own wavevectors as they were calculated.", "The zone's boundary is listed only where a wave doubles the cell. The softest mode there has 61% of its kinetic energy on Ag, 18% on Te and 11% on S. Ag moves furthest.", "The dispersion's lines are in the reciprocal axes of the conventional cell, and run from Γ up to the wave that doubles the primitive cell. A point with * is interpolated, which is least sure for the lowest branches, and can make a real mode imaginary, or an imaginary one real. At ζ = 0 the longitudinal modes have their shift for that direction."]}, "run_times": {"this_property": ["r²SCAN+rVV10 single point, 163 runs: from 18 s (12 atoms, 128 k-points) to 47 s (24 atoms, 64 k-points) on 16 vCPUs, summing to 81 min.", "r²SCAN DFPT permittivity and Born charges with their ground state (12 atoms, 100 k-points, further k-points of its own for the field's response): 94 s on 16 vCPUs (AMD EPYC).", "phonopy, phonon spectrum and thermal properties from given force constants (12 atoms): 4 s on 4 vCPUs (AMD EPYC).", "phonopy, phonon spectrum and thermal properties from given force constants (12 atoms): 23 s on 1 vCPU (Intel Xeon).", "phonopy, phonon density of states from given force constants (12 atoms): 8 s on 1 vCPU (Intel Xeon).", "phonopy, phonon dispersion from given force constants (12 atoms): 1 s on 1 vCPU (Intel Xeon).", "Together these used 22 vCPU-hours."]}}